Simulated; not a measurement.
{"material": "Ca(001) on B-ended ZrB₂(0001) (aluminium diboride structure)", "family": "metal films on borides", "design": {"metal": "Ca(001)", "substrate": "ZrB2(0001):B"}, "interface": "Ca(001) on B-ended ZrB₂(0001) (aluminium diboride structure)", "metal_structure": "fcc", "model": "A clean film on a clean face, at 0 K. It is strained to a common cell with at least six of its atoms to a layer, and never to a smaller one or a multiple of that, even where the two lattices match, so it usually meets the face at many different sites. The work of adhesion is the work to part them, or twice the metal's surface energy if that is less. The contact angle follows from it by the Young–Dupré equation.", "method": "r²SCAN+rVV10 with PAW at 450 eV, in the DFT code. The learned potential PET-MAD searched for the face's reconstruction and the film's placing, and DFT relaxed the lowest that it found, with the ceramic's lower half held and the film's outer layers rigid. There is no dipole correction. Each material's crystal and surface energy, and an insulator's band edges, were calculated once beforehand, and aren't among this design's timed runs.", "check_against_measurements": {"summary": "The work of adhesion was compared with published wetting, mostly read at second hand (Samsonov 1973, Passerone 2006 and 2007, and others). Nearly all is of liquid drops, whose works were divided by 0.78, the median ratio of the liquids' measured tensions to the calculated surface energies. On 18 pairs, changes were 1.21 J/m² off, against 1.36 for predicting none. All 18 were calculated to wet fully, though 13 were measured at over 90°, perhaps on oxidised faces. Each value is then twice the metal's surface energy, whatever the substrate. With one disputed pair, Cu on TiB₂, the method is no better than predicting no change. The height is unchecked. Those pairs are all on TiB₂, ZrB₂ and HfB₂, so the other borides are unchecked, as are films of Sb, Bi and compounds.", "properties": {"work of adhesion": {"bar": "missed, with an error in a change of 1.21 J/m² where at most 0.45 was allowed, and 55% of signs right where 80% were needed", "least_change_taken_as_resolved": "1.3 J/m²"}}}, "work_of_adhesion_J_per_m2": 1.1, "work_to_part_J_per_m2": 3.66, "work_to_part_before_sides_relax_J_per_m2": 4.02, "work_to_part_by_PET_MAD_J_per_m2": 2.97, "contact_angle_degrees": 0, "metal_surface_energy_J_per_m2": 0.55, "ceramic_surface_energy_mean_of_both_faces_J_per_m2": 4.35, "first_layer_above_highest_ceramic_atom_angstrom": 1.99, "first_layer_to_nearest_ceramic_atom": {"Ca–B": {"least_angstrom": 2.53, "mean_angstrom": 2.58}, "Ca–Zr": {"least_angstrom": 3.75, "mean_angstrom": 3.8}}, "in_the_top_angstrom_of_a_cell_of_the_bare_face": "2 B", "area_angstrom2": 104.0, "film_principal_strains": [0.0245, -0.0575], "angle_as_laid_between_film_shortest_in_plane_bond_and_face_shortest_repeat_degrees": 12.2, "k_mesh": [3, 2, 1], "structure_relaxed_by_PET_MAD": {"cell_angstrom": [[6.328, 5.48, 0.0], [-6.328, 10.96, 0.0], [0.0, 0.0, 30.66]], "elements": ["B", "B", "B", "B", "B", "B", "B", "B", "B", "B", "B", "B", "B", "B", "B", "B", "B", "B", "B", "B", "B", "B", "B", "B", "Zr", "Zr", "Zr", "Zr", "Zr", "Zr", "Zr", "Zr", "Zr", "Zr", "Zr", "Zr", "B", "B", "B", "B", "B", "B", "B", "B", "B", "B", "B", "B", "B", "B", "B", "B", "B", "B", "B", "B", "B", "B", "B", "B", "Zr", "Zr", "Zr", "Zr", "Zr", "Zr", "Zr", "Zr", "Zr", "Zr", "Zr", "Zr", "B", "B", "B", "B", "B", "B", "B", "B", "B", "B", "B", "B", "B", "B", "B", "B", "B", "B", "B", "B", "B", "B", "B", "B", "Zr", "Zr", "Zr", "Zr", "Zr", "Zr", "Zr", "Zr", "Zr", "Zr", "Zr", "Zr", "Ca", "Ca", "Ca", "Ca", "Ca", "Ca", "Ca", "Ca", "Ca", "Ca", "Ca", "Ca", "Ca", "Ca", "Ca", "Ca", "Ca", "Ca", "Ca", "Ca", "Ca", "Ca", "Ca", "Ca", "Ca", "Ca", "Ca", "Ca"], "positions_angstrom": [[1.6, 11.903, 14.254], [-3.163, 9.115, 14.215], [-1.584, 11.876, 14.27], [3.164, 9.146, 14.349], [-1.559, 6.413, 14.179], [-0.006, 9.144, 14.296], [4.737, 6.375, 14.289], [0.015, 3.669, 14.298], [1.58, 6.378, 14.211], [-0.003, 14.587, 14.184], [-4.745, 11.861, 14.352], [3.182, 3.661, 14.194], [-3.156, 7.337, 14.181], [-1.573, 10.046, 14.272], [0.006, 12.808, 14.212], [-1.566, 4.588, 14.288], [-0.012, 7.3, 14.196], [1.587, 10.062, 14.351], [0.006, 1.817, 14.35], [1.59, 4.586, 14.208], [3.155, 7.293, 14.299], [-4.758, 10.019, 14.256], [-3.152, 12.78, 14.296], [4.729, 4.548, 14.182], [-4.744, 8.222, 12.494], [-3.166, 10.959, 12.529], [-1.588, 13.691, 12.506], [-3.161, 5.478, 12.533], [-1.572, 8.234, 12.506], [0.006, 10.964, 12.529], [-1.58, 2.741, 12.555], [0.002, 5.476, 12.51], [1.59, 8.23, 12.542], [-6.327, 10.965, 12.533], [1.578, 2.733, 12.542], [3.166, 5.487, 12.511], [1.585, 11.871, 10.731], [-3.161, 9.138, 10.728], [-1.581, 11.87, 10.732], [3.168, 9.134, 10.74], [-1.581, 6.394, 10.731], [0.007, 9.137, 10.734], [4.749, 6.398, 10.738], [0.0, 3.649, 10.739], [1.584, 6.399, 10.734], [-0.001, 14.618, 10.729], [-4.746, 11.874, 10.737], [3.161, 3.653, 10.732], [-3.16, 7.304, 10.729], [-1.58, 10.051, 10.732], [0.0, 12.784, 10.728], [-1.582, 4.564, 10.738], [0.006, 7.309, 10.732], [1.585, 10.047, 10.737], [-0.001, 1.828, 10.741], [1.583, 4.563, 10.734], [3.167, 7.312, 10.739], [-4.746, 10.051, 10.732], [-3.168, 12.785, 10.735], [4.748, 4.568, 10.731], [-4.746, 8.22, 8.962], [-3.164, 10.96, 8.962], [-1.582, 13.7, 8.962], [-3.164, 5.48, 8.962], [-1.582, 8.22, 8.962], [0.0, 10.96, 8.962], [-1.582, 2.74, 8.962], [0.0, 5.48, 8.962], [1.582, 8.22, 8.962], [0.0, 0.0, 8.962], [1.582, 2.74, 8.962], [3.164, 5.48, 8.962], [1.582, 11.874, 7.189], [-3.164, 9.134, 7.189], [-1.582, 11.874, 7.189], [3.164, 9.134, 7.189], [-1.582, 6.394, 7.189], [0.0, 9.134, 7.189], [4.746, 6.394, 7.189], [0.0, 3.654, 7.189], [1.582, 6.394, 7.189], [0.0, 14.614, 7.189], [-4.746, 11.874, 7.189], [3.164, 3.654, 7.189], [-3.165, 7.307, 7.189], [-1.583, 10.047, 7.189], [-0.001, 12.787, 7.189], [-1.583, 4.566, 7.189], [-0.001, 7.307, 7.189], [1.581, 10.047, 7.189], [-0.001, 1.826, 7.189], [1.581, 4.566, 7.189], [3.163, 7.307, 7.189], [-4.747, 10.047, 7.189], [-3.165, 12.787, 7.189], [4.745, 4.566, 7.189], [1.582, 13.7, 5.5], [-3.164, 10.96, 5.5], [-1.582, 13.7, 5.5], [3.164, 10.96, 5.5], [-1.582, 8.22, 5.5], [-0.0, 10.96, 5.5], [4.746, 8.22, 5.5], [-0.0, 5.48, 5.5], [1.582, 8.22, 5.5], [6.328, 5.48, 5.5], [1.582, 2.74, 5.5], [3.164, 5.48, 5.5], [-0.296, 15.959, 16.285], [-1.582, 19.189, 16.292], [-2.867, 22.404, 16.284], [-3.194, 27.116, 16.265], [1.864, 19.546, 16.285], [-5.028, 18.833, 16.287], [-6.297, 22.221, 16.266], [-2.01, 12.963, 19.489], [-2.924, 16.844, 19.478], [-3.855, 20.728, 19.607], [-4.735, 24.667, 19.463], [0.71, 17.644, 19.604], [-0.223, 21.538, 19.474], [-1.134, 25.417, 19.492], [-0.667, 15.277, 22.386], [-1.571, 19.191, 22.386], [-2.475, 23.106, 22.386], [-3.379, 27.02, 22.386], [2.045, 19.974, 22.386], [-5.187, 18.408, 22.386], [-6.091, 22.323, 22.386], [-2.023, 12.928, 25.16], [-2.927, 16.843, 25.16], [-3.831, 20.757, 25.16], [-4.735, 24.671, 25.16], [0.689, 17.625, 25.16], [-0.215, 21.54, 25.16], [-1.119, 25.454, 25.16]]}, "structure_relaxed_by_DFT": {"cell_angstrom": [[6.328, 5.48, 0.0], [-6.328, 10.96, 0.0], [0.0, 0.0, 30.66]], "elements": ["B", "B", "B", "B", "B", "B", "B", "B", "B", "B", "B", "B", "B", "B", "B", "B", "B", "B", "B", "B", "B", "B", "B", "B", "Zr", "Zr", "Zr", "Zr", "Zr", "Zr", "Zr", "Zr", "Zr", "Zr", "Zr", "Zr", "B", "B", "B", "B", "B", "B", "B", "B", "B", "B", "B", "B", "B", "B", "B", "B", "B", "B", "B", "B", "B", "B", "B", "B", "Zr", "Zr", "Zr", "Zr", "Zr", "Zr", "Zr", "Zr", "Zr", "Zr", "Zr", "Zr", "B", "B", "B", "B", "B", "B", "B", "B", "B", "B", "B", "B", "B", "B", "B", "B", "B", "B", "B", "B", "B", "B", "B", "B", "Zr", "Zr", "Zr", "Zr", "Zr", "Zr", "Zr", "Zr", "Zr", "Zr", "Zr", "Zr", "Ca", "Ca", "Ca", "Ca", "Ca", "Ca", "Ca", "Ca", "Ca", "Ca", "Ca", "Ca", "Ca", "Ca", "Ca", "Ca", "Ca", "Ca", "Ca", "Ca", "Ca", "Ca", "Ca", "Ca", "Ca", "Ca", "Ca", "Ca"], "positions_angstrom": [[1.599, 11.9, 14.234], [-3.169, 9.113, 14.205], [-1.587, 11.877, 14.261], [3.158, 9.146, 14.315], [-1.561, 6.41, 14.165], [-0.004, 9.14, 14.272], [4.734, 6.374, 14.269], [0.012, 3.667, 14.278], [1.575, 6.376, 14.201], [-0.005, 14.588, 14.166], [-4.751, 11.862, 14.312], [3.177, 3.665, 14.184], [-3.159, 7.333, 14.164], [-1.577, 10.044, 14.262], [0.004, 12.808, 14.204], [-1.57, 4.587, 14.268], [-0.014, 7.296, 14.185], [1.587, 10.058, 14.311], [0.006, 1.815, 14.315], [1.588, 4.585, 14.2], [3.152, 7.294, 14.279], [-4.762, 10.02, 14.236], [-3.159, 12.781, 14.271], [4.725, 4.551, 14.166], [-4.746, 8.22, 12.493], [-3.167, 10.962, 12.526], [-1.59, 13.689, 12.506], [-3.165, 5.474, 12.525], [-1.574, 8.232, 12.506], [0.003, 10.959, 12.526], [-1.582, 2.74, 12.547], [-0.0, 5.472, 12.505], [1.588, 8.23, 12.532], [-6.327, 10.966, 12.525], [1.575, 2.73, 12.532], [3.164, 5.488, 12.506], [1.583, 11.87, 10.736], [-3.163, 9.136, 10.734], [-1.583, 11.87, 10.738], [3.166, 9.132, 10.743], [-1.581, 6.392, 10.737], [0.004, 9.136, 10.738], [4.746, 6.397, 10.74], [-0.002, 3.649, 10.741], [1.583, 6.396, 10.739], [-0.002, 14.615, 10.736], [-4.748, 11.874, 10.741], [3.161, 3.651, 10.738], [-3.162, 7.306, 10.736], [-1.581, 10.05, 10.738], [-0.001, 12.784, 10.734], [-1.582, 4.563, 10.74], [0.003, 7.309, 10.738], [1.584, 10.046, 10.74], [-0.002, 1.828, 10.743], [1.581, 4.564, 10.739], [3.166, 7.311, 10.741], [-4.747, 10.05, 10.736], [-3.168, 12.785, 10.738], [4.745, 4.568, 10.737], [-4.746, 8.22, 8.962], [-3.164, 10.96, 8.962], [-1.582, 13.7, 8.962], [-3.164, 5.48, 8.962], [-1.582, 8.22, 8.962], [0.0, 10.96, 8.962], [-1.582, 2.74, 8.962], [0.0, 5.48, 8.962], [1.582, 8.22, 8.962], [0.0, 0.0, 8.962], [1.582, 2.74, 8.962], [3.164, 5.48, 8.962], [1.582, 11.874, 7.189], [-3.164, 9.134, 7.189], [-1.582, 11.874, 7.189], [3.164, 9.134, 7.189], [-1.582, 6.394, 7.189], [0.0, 9.134, 7.189], [4.746, 6.394, 7.189], [0.0, 3.654, 7.189], [1.582, 6.394, 7.189], [0.0, 14.614, 7.189], [-4.746, 11.874, 7.189], [3.164, 3.654, 7.189], [-3.165, 7.307, 7.189], [-1.583, 10.047, 7.189], [-0.001, 12.787, 7.189], [-1.583, 4.566, 7.189], [-0.001, 7.307, 7.189], [1.581, 10.047, 7.189], [-0.001, 1.826, 7.189], [1.581, 4.566, 7.189], [3.163, 7.307, 7.189], [-4.747, 10.047, 7.189], [-3.165, 12.787, 7.189], [4.745, 4.566, 7.189], [1.582, 13.7, 5.5], [-3.164, 10.96, 5.5], [-1.582, 13.7, 5.5], [3.164, 10.96, 5.5], [-1.582, 8.22, 5.5], [-0.0, 10.96, 5.5], [4.746, 8.22, 5.5], [-0.0, 5.48, 5.5], [1.582, 8.22, 5.5], [6.328, 5.48, 5.5], [1.582, 2.74, 5.5], [3.164, 5.48, 5.5], [-0.34, 15.902, 16.324], [-1.58, 19.182, 16.296], [-2.82, 22.462, 16.323], [-3.216, 27.113, 16.286], [1.876, 19.544, 16.311], [-5.036, 18.822, 16.311], [-6.272, 22.212, 16.287], [-2.018, 12.949, 19.449], [-2.921, 16.859, 19.434], [-3.86, 20.738, 19.556], [-4.738, 24.667, 19.418], [0.711, 17.637, 19.555], [-0.229, 21.52, 19.432], [-1.132, 25.432, 19.453], [-0.669, 15.275, 22.346], [-1.573, 19.19, 22.346], [-2.477, 23.104, 22.346], [-3.381, 27.018, 22.346], [2.043, 19.972, 22.346], [-5.189, 18.407, 22.346], [-6.093, 22.321, 22.346], [-2.025, 12.927, 25.12], [-2.929, 16.841, 25.12], [-3.833, 20.755, 25.12], [-4.737, 24.67, 25.12], [0.687, 17.624, 25.12], [-0.217, 21.538, 25.12], [-1.121, 25.453, 25.12]]}, "work_of_adhesion_is_capped": "The calculated work to part is larger than the metal's own work of cohesion, so the work of adhesion is the latter. The work to part is the interface's, and a margin of under about 0.1 J/m² doesn't settle which would break first.", "run_times": ["search of a film's placings with PET-MAD (136 atoms): 84 s on 16 vCPUs (AMD EPYC).", "r²SCAN+rVV10 relaxation of a slab, 5 runs (28 to 136 atoms): 27 to 185 s each on 16 vCPUs (AMD EPYC)."]}